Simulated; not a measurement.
{"material": "Cu₂Sb on GaN(10-10)", "family": "contacts to nitride semiconductors", "design": {"semiconductor": "GaN", "face": "(10-10)", "contact": "Cu2Sb"}, "name": "Cu₂Sb on GaN(10-10)", "semiconductor": "GaN", "semiconductor_face": "(10-10)", "contact": "Cu2Sb", "contact_structure": "relaxed from COD 9008317", "contact_space_group": "P4/nmm", "spin": "none, so any magnetic order is left out", "terminating_element": null, "segregated_element": null, "method": "Periodic cells of alternating semiconductor and contact, each with two interfaces and its own orientation of the contact, which takes the strain. The learned potential PET-MAD chose each cell's endings and arrangement. Our DFT code then relaxed all but the semiconductor's middle in r²SCAN (PAW, 480 eV). A barrier joins r²SCAN's Fermi level to the bulk's HSE06 band edges through the electrostatic potential in that middle, with spin–orbit coupling in the valence edge. It and the interface energy are means of the cell's two interfaces. The interface energy is against the bulk semiconductor and the strained contact, whose strain energy is the learned potential's, at the chemical potentials given, which are in the middle of any range that is left free, and against the pure element for any added atoms. That with no reservoir has each cell at the potentials that favour it least, of those that the two crystals allow. A relaxation has settled once its forces are under 0.12 eV/Å and the next step promises under 0.03 eV, or once they are under 0.35 eV/Å and two steps have gained under 0.03 eV.", "check_against_measurements": {"summary": "This method failed its comparison with measurements on such contacts. Against published electron barriers of 13 contacts on GaN and AlN, it was 1.16 eV off (root mean square), though studies of n-type and p-type layers differ by more than that among themselves. Within one study, the difference between two contacts was 1.00 eV off, which is worse than the 0.42 eV of predicting none. AlGaN₂, BN, most compounds and interface energies are unchecked. That comparison came before the search was made to favour stoichiometric faces, and a rerun of most of its cases was still worse than predicting none. The calculated gaps of GaN and AlN are 3.15 and 5.61 eV, against a measured 3.43 (Liu et al., MRS Proceedings) and 6.02 (Physical Review B 82, 075208, 2010). So these values are this method's, and aren't known to be a real contact's.", "properties": {}}, "notes": ["with one cell, the barrier is that of the arrangement found, and another search could give a different one", "every interface is clean and at 0 K; the search lets the outer 3 to 4 Å of each crystal mix, which for a reactive metal can take up most or all of the contact, as that may be only 11 Å thick", "the search is short and can miss the lowest arrangement, and the barriers have no image lowering or band bending", "the k-mesh is shifted to leave out the zone's centre, so states at a band's very edge aren't sampled; a negative barrier means that the Fermi level lies in the band, and its size is rough", "VASP supplied the band edges' small steps from the k-mesh to the true extrema, and the spin–orbit shift", "in choosing the cells, any more or less N than a stoichiometric face has was priced at whichever end of the semiconductor's range of chemical potentials favours it least"], "electron_barrier_eV": 1.02, "hole_barrier_eV": 2.13, "hse06_band_gap_eV": 3.15, "interface_energy_J_per_m2": 1.53, "interface_energy_with_no_reservoir_J_per_m2": 1.53, "values_are": "means over the cells", "cells_without_a_result": 0, "barrier_standard_error_eV": 0.27, "barrier_standard_error_is": "from the 0.27 eV by which such a contact's cells usually scatter", "chemical_potentials_against_the_elements_eV": {"Ga": -0.65, "N": -0.65, "Cu": 0.03, "Sb": 0.03}, "cells": [{"contact_face": "(110)", "contact_strains_percent": [1.9, -5.1], "area_angstrom2": 66.2, "formula": "Cu35Ga64N64Sb20", "electron_barrier_eV": 1.02, "hole_barrier_eV": 2.13, "interface_energy_J_per_m2": 1.53, "rough_electron_barriers_at_the_semiconductors_upper_and_lower_faces_from_the_field_in_its_middle_eV": [0.96, 1.09], "k_mesh": [4, 4, 1], "largest_force_eV_per_angstrom": 0.083, "relaxation_settled": true, "thickest_mixed_layer_angstrom": 0.0, "contact_atoms": 55, "contact_atoms_over_3.6_angstrom_from_the_semiconductors": 40, "structure_from_the_learned_potential": {"lattice_angstrom": [[3.188, 5.194, 0.0], [-9.565, 5.194, 0.0], [-1.789, 0.15, 36.519]], "species": ["Cu", "Cu", "Cu", "Cu", "Sb", "Sb", "Sb", "Sb", "Cu", "Cu", "Cu", "Cu", "Sb", "Sb", "Cu", "Sb", "Sb", "Cu", "Cu", "Ga", "N", "Ga", "N", "Ga", "N", "Ga", "N", "N", "N", "N", "Ga", "Ga", "Ga", "Ga", "N", "Ga", "N", "Ga", "Ga", "N", "Ga", "N", "N", "N", "N", "N", "N", "Ga", "Ga", "Ga", "Ga", "Ga", "N", "Ga", "N", "Ga", "N", "Ga", "N", "Ga", "N", "Ga", "N", "Ga", "N", "Ga", "N", "Ga", "N", "Ga", "N", "Ga", "N", "Ga", "N", "Ga", "N", "Ga", "N", "Ga", "N", "Ga", "N", "Ga", "N", "Ga", "N", "Ga", "N", "Ga", "N", "Ga", "N", "Ga", "N", "Ga", "N", "Ga", "N", "Ga", "N", "Ga", "N", "Ga", "N", "Ga", "N", "Ga", "N", "Ga", "N", "Ga", "N", "Ga", "N", "Ga", "Ga", "Ga", "Ga", "N", "N", "N", "N", "N", "Ga", "N", "Ga", "N", "Ga", "N", "Ga", "Ga", "N", "Ga", "N", "Ga", "N", "Ga", "N", "N", "Ga", "N", "N", "Ga", "N", "Ga", "Ga", "Cu", "Cu", "Sb", "Sb", "Cu", "Cu", "Sb", "Sb", "Cu", "Cu", "Cu", "Cu", "Sb", "Sb", "Sb", "Sb", "Cu", "Cu", "Cu", "Cu", "Cu", "Cu", "Cu", "Cu", "Sb", "Sb", "Sb", "Sb", "Cu", "Cu", "Cu", "Cu", "Cu", "Cu", "Cu", "Cu"], "cartesian_positions_angstrom": [[-4.537, 8.24, -15.458], [-3.717, 4.694, -15.282], [1.083, 2.014, -15.275], [0.246, 5.627, -15.181], [-1.197, 3.45, -15.29], [-2.235, 6.879, -15.311], [-6.965, 9.411, -15.264], [-6.084, 6.062, -15.27], [-3.284, 2.627, -13.906], [-0.831, 1.249, -13.843], [-8.147, 5.008, -13.802], [-5.8, 3.768, -13.753], [-3.696, 5.007, -12.627], [0.165, 5.583, -12.517], [-6.225, 5.885, -12.434], [-4.676, 8.03, -12.277], [1.275, 2.238, -12.163], [-1.52, 2.423, -11.814], [-1.356, 7.611, -11.817], [-7.955, 5.29, -10.194], [-4.762, 8.51, -10.168], [1.561, 5.169, -10.119], [1.584, 3.215, -10.109], [-4.789, 5.084, -10.052], [-1.592, 3.267, -10.062], [-1.582, 5.172, -10.041], [-4.793, 3.176, -10.031], [-0.015, 0.631, -9.238], [-3.207, 5.833, -9.205], [-6.355, 5.852, -9.22], [-6.36, 7.81, -9.242], [-3.198, 7.78, -9.197], [-0.021, 2.6, -9.179], [-3.175, 2.59, -9.172], [0.006, 5.829, -9.143], [-6.377, 10.377, -7.367], [-6.369, 8.424, -7.39], [-6.382, 5.189, -7.352], [-3.189, 5.183, -7.329], [-3.206, 8.428, -7.361], [0.003, 5.177, -7.311], [0.004, 3.225, -7.337], [-3.184, 3.236, -7.33], [-7.974, 5.831, -6.455], [-4.79, 5.832, -6.443], [1.606, 5.827, -6.436], [-1.599, 5.836, -6.432], [-7.961, 7.787, -6.441], [-1.599, 7.794, -6.435], [-4.789, 7.79, -6.435], [-1.592, 2.591, -6.419], [-1.595, 5.194, -4.587], [-1.593, 3.239, -4.593], [1.598, 5.191, -4.59], [1.598, 3.234, -4.607], [-4.784, 5.194, -4.592], [-4.786, 3.238, -4.602], [-7.972, 5.196, -4.598], [-4.785, 8.433, -4.605], [-3.188, 2.599, -3.682], [0.0, 5.836, -3.682], [0.0, 2.599, -3.682], [0.0, 0.642, -3.682], [-3.188, 7.792, -3.682], [-3.188, 5.836, -3.682], [-6.377, 7.792, -3.682], [-6.377, 5.836, -3.682], [0.0, 5.196, -1.841], [0.0, 3.239, -1.841], [0.0, 0.002, -1.841], [-6.377, 8.433, -1.841], [-3.188, 5.196, -1.841], [-3.188, 3.239, -1.841], [-6.377, 5.196, -1.841], [-3.188, 8.433, -1.841], [-1.594, 2.599, -0.92], [1.594, 5.836, -0.92], [1.594, 2.599, -0.92], [-7.971, 5.836, -0.92], [-4.783, 2.599, -0.92], [-1.594, 5.836, -0.92], [-4.783, 7.792, -0.92], [-4.783, 5.836, -0.92], [1.594, 5.196, 0.92], [1.594, 3.239, 0.92], [-7.971, 5.196, 0.92], [-4.783, 8.433, 0.92], [-1.594, 5.196, 0.92], [-1.594, 3.239, 0.92], [-4.783, 5.196, 0.92], [-4.783, 3.239, 0.92], [0.0, 2.599, 1.841], [0.0, 0.642, 1.841], [-6.377, 7.792, 1.841], [-6.377, 5.836, 1.841], [-3.188, 2.599, 1.841], [0.0, 5.836, 1.841], [-3.188, 7.792, 1.841], [-3.188, 5.836, 1.841], [0.0, 0.002, 3.682], [-6.377, 8.433, 3.682], [-6.377, 5.196, 3.682], [-3.188, 8.433, 3.682], [0.0, 5.196, 3.682], [0.0, 3.239, 3.682], [-3.188, 5.196, 3.682], [-3.188, 3.239, 3.682], [1.593, 2.603, 4.592], [-7.973, 5.842, 4.588], [-4.781, 7.791, 4.588], [-4.78, 5.836, 4.599], [-1.593, 2.599, 4.596], [1.59, 5.836, 4.607], [-4.781, 2.6, 4.594], [-1.595, 5.836, 4.605], [-7.978, 5.2, 6.412], [-4.774, 5.198, 6.43], [-1.594, 5.198, 6.436], [1.585, 5.206, 6.445], [-4.775, 8.437, 6.433], [1.591, 3.248, 6.442], [-4.777, 3.243, 6.447], [-1.591, 3.241, 6.45], [-6.38, 5.837, 7.316], [-6.371, 7.788, 7.318], [0.004, 0.645, 7.342], [-3.186, 7.79, 7.341], [-3.183, 5.838, 7.369], [-3.187, 2.596, 7.347], [-0.02, 5.835, 7.384], [0.006, 2.597, 7.35], [-6.413, 5.208, 9.141], [-3.191, 8.44, 9.201], [-3.177, 5.237, 9.216], [-6.368, 8.423, 9.169], [-6.372, 10.382, 9.182], [-3.152, 3.282, 9.206], [-0.01, 5.197, 9.236], [0.007, 3.245, 9.242], [-4.816, 5.835, 10.055], [-7.943, 7.738, 10.069], [1.587, 5.816, 10.035], [-7.972, 5.829, 10.087], [-4.785, 7.785, 10.117], [-1.596, 5.943, 10.158], [-1.595, 2.528, 10.076], [-4.757, 2.713, 10.137], [-7.862, 4.812, 11.778], [1.925, 5.221, 11.838], [-5.183, 4.934, 12.1], [-1.785, 5.687, 12.322], [-3.194, 3.332, 12.462], [-3.967, 7.268, 12.662], [-6.46, 8.258, 12.648], [-0.708, 2.506, 12.741], [0.359, 6.437, 13.819], [-1.935, 7.85, 14.01], [-0.289, 0.142, 14.034], [-7.44, 4.046, 14.083], [-3.071, 3.609, 15.346], [0.728, 4.42, 15.465], [-3.975, 6.936, 15.459], [-7.786, 6.206, 15.442], [-6.367, 8.389, 15.358], [-0.74, 2.216, 15.401], [-5.494, 4.777, 15.504], [-1.539, 5.796, 15.576], [0.472, 6.67, 16.904], [-4.335, 9.143, 16.869], [2.839, 5.309, 16.832], [-1.906, 7.906, 16.942], [-0.626, 2.352, 18.315], [-5.4, 4.943, 18.346], [-1.627, 5.675, 18.382], [-6.414, 8.268, 18.289], [-3.108, 3.486, 18.431], [-7.896, 6.074, 18.213], [0.852, 4.543, 18.308], [-3.92, 7.143, 18.395], [-1.913, 7.901, 19.843], [2.853, 5.318, 19.711], [0.463, 6.562, 19.797], [-4.308, 9.266, 19.751]]}, "structure_relaxed_in_r2scan": {"lattice_angstrom": [[3.188, 5.194, 0.0], [-9.565, 5.194, 0.0], [-1.829, 0.178, 36.434]], "species": ["Cu", "Cu", "Cu", "Cu", "Sb", "Sb", "Sb", "Sb", "Cu", "Cu", "Cu", "Cu", "Sb", "Sb", "Cu", "Sb", "Sb", "Cu", "Cu", "Ga", "N", "Ga", "N", "Ga", "N", "Ga", "N", "N", "N", "N", "Ga", "Ga", "Ga", "Ga", "N", "Ga", "N", "Ga", "Ga", "N", "Ga", "N", "N", "N", "N", "N", "N", "Ga", "Ga", "Ga", "Ga", "Ga", "N", "Ga", "N", "Ga", "N", "Ga", "N", "Ga", "N", "Ga", "N", "Ga", "N", "Ga", "N", "Ga", "N", "Ga", "N", "Ga", "N", "Ga", "N", "Ga", "N", "Ga", "N", "Ga", "N", "Ga", "N", "Ga", "N", "Ga", "N", "Ga", "N", "Ga", "N", "Ga", "N", "Ga", "N", "Ga", "N", "Ga", "N", "Ga", "N", "Ga", "N", "Ga", "N", "Ga", "N", "Ga", "N", "Ga", "N", "Ga", "N", "Ga", "N", "Ga", "Ga", "Ga", "Ga", "N", "N", "N", "N", "N", "Ga", "N", "Ga", "N", "Ga", "N", "Ga", "Ga", "N", "Ga", "N", "Ga", "N", "Ga", "N", "N", "Ga", "N", "N", "Ga", "N", "Ga", "Ga", "Cu", "Cu", "Sb", "Sb", "Cu", "Cu", "Sb", "Sb", "Cu", "Cu", "Cu", "Cu", "Sb", "Sb", "Sb", "Sb", "Cu", "Cu", "Cu", "Cu", "Cu", "Cu", "Cu", "Cu", "Sb", "Sb", "Sb", "Sb", "Cu", "Cu", "Cu", "Cu", "Cu", "Cu", "Cu", "Cu"], "cartesian_positions_angstrom": [[-4.512, 8.256, -15.443], [-3.674, 4.668, -15.245], [1.077, 1.992, -15.292], [0.261, 5.648, -15.21], [-1.166, 3.448, -15.262], [-2.237, 6.883, -15.245], [-6.953, 9.413, -15.218], [-6.079, 6.082, -15.239], [-3.255, 2.621, -13.847], [-0.844, 1.241, -13.834], [-8.118, 5.019, -13.824], [-5.769, 3.81, -13.789], [-3.711, 4.983, -12.6], [0.168, 5.57, -12.514], [-6.222, 5.899, -12.405], [-4.577, 8.021, -12.311], [1.278, 2.238, -12.164], [-1.507, 2.369, -11.772], [-1.532, 7.534, -11.834], [-7.947, 5.297, -10.181], [-4.756, 8.519, -10.182], [1.552, 5.193, -10.123], [1.583, 3.241, -10.107], [-4.796, 5.076, -10.081], [-1.597, 3.281, -10.053], [-1.584, 5.196, -10.055], [-4.802, 3.164, -10.024], [-0.014, 0.65, -9.238], [-3.218, 5.833, -9.2], [-6.351, 5.865, -9.204], [-6.357, 7.823, -9.259], [-3.207, 7.783, -9.19], [-0.018, 2.623, -9.178], [-3.183, 2.6, -9.176], [0.003, 5.841, -9.131], [-6.378, 10.387, -7.375], [-6.368, 8.434, -7.392], [-6.379, 5.197, -7.355], [-3.192, 5.188, -7.338], [-3.208, 8.438, -7.349], [0.0, 5.189, -7.314], [0.003, 3.235, -7.328], [-3.186, 3.242, -7.322], [-7.974, 5.838, -6.453], [-4.789, 5.839, -6.438], [1.606, 5.833, -6.433], [-1.603, 5.841, -6.428], [-7.96, 7.794, -6.446], [-1.602, 7.797, -6.436], [-4.792, 7.796, -6.437], [-1.594, 2.596, -6.422], [-1.596, 5.195, -4.591], [-1.593, 3.24, -4.587], [1.598, 5.191, -4.594], [1.599, 3.236, -4.603], [-4.783, 5.194, -4.596], [-4.786, 3.24, -4.595], [-7.972, 5.198, -4.603], [-4.786, 8.435, -4.599], [-3.188, 2.599, -3.682], [0.0, 5.836, -3.682], [0.0, 2.599, -3.682], [0.0, 0.642, -3.682], [-3.188, 7.792, -3.682], [-3.188, 5.836, -3.682], [-6.377, 7.792, -3.682], [-6.377, 5.836, -3.682], [0.0, 5.196, -1.841], [0.0, 3.239, -1.841], [0.0, 0.002, -1.841], [-6.377, 8.433, -1.841], [-3.188, 5.196, -1.841], [-3.188, 3.239, -1.841], [-6.377, 5.196, -1.841], [-3.188, 8.433, -1.841], [-1.594, 2.599, -0.92], [1.594, 5.836, -0.92], [1.594, 2.599, -0.92], [-7.971, 5.836, -0.92], [-4.783, 2.599, -0.92], [-1.594, 5.836, -0.92], [-4.783, 7.792, -0.92], [-4.783, 5.836, -0.92], [1.594, 5.196, 0.92], [1.594, 3.239, 0.92], [-7.971, 5.196, 0.92], [-4.783, 8.433, 0.92], [-1.594, 5.196, 0.92], [-1.594, 3.239, 0.92], [-4.783, 5.196, 0.92], [-4.783, 3.239, 0.92], [0.0, 2.599, 1.841], [0.0, 0.642, 1.841], [-6.377, 7.792, 1.841], [-6.377, 5.836, 1.841], [-3.188, 2.599, 1.841], [0.0, 5.836, 1.841], [-3.188, 7.792, 1.841], [-3.188, 5.836, 1.841], [0.0, 0.002, 3.682], [-6.377, 8.433, 3.682], [-6.377, 5.196, 3.682], [-3.188, 8.433, 3.682], [0.0, 5.196, 3.682], [0.0, 3.239, 3.682], [-3.188, 5.196, 3.682], [-3.188, 3.239, 3.682], [1.593, 2.601, 4.597], [-7.971, 5.84, 4.585], [-4.78, 7.789, 4.592], [-4.779, 5.834, 4.597], [-1.591, 2.595, 4.598], [1.591, 5.834, 4.604], [-4.782, 2.596, 4.597], [-1.595, 5.834, 4.602], [-7.972, 5.194, 6.413], [-4.769, 5.194, 6.432], [-1.591, 5.192, 6.439], [1.589, 5.199, 6.448], [-4.766, 8.432, 6.435], [1.597, 3.242, 6.444], [-4.77, 3.238, 6.444], [-1.582, 3.234, 6.446], [-6.374, 5.834, 7.309], [-6.362, 7.785, 7.331], [0.01, 0.639, 7.334], [-3.176, 7.787, 7.354], [-3.179, 5.838, 7.364], [-3.177, 2.588, 7.349], [-0.016, 5.828, 7.375], [0.012, 2.589, 7.363], [-6.402, 5.205, 9.14], [-3.168, 8.437, 9.211], [-3.171, 5.228, 9.217], [-6.346, 8.414, 9.174], [-6.366, 10.374, 9.182], [-3.136, 3.278, 9.185], [-0.006, 5.184, 9.238], [0.019, 3.23, 9.244], [-4.812, 5.829, 10.05], [-7.923, 7.733, 10.086], [1.595, 5.809, 10.013], [-7.964, 5.817, 10.084], [-4.764, 7.784, 10.147], [-1.59, 5.921, 10.159], [-1.588, 2.521, 10.098], [-4.726, 2.692, 10.136], [-7.851, 4.767, 11.76], [1.899, 5.184, 11.821], [-5.151, 4.981, 12.108], [-1.854, 5.714, 12.342], [-3.246, 3.287, 12.394], [-3.992, 7.332, 12.644], [-6.48, 8.244, 12.681], [-0.758, 2.476, 12.742], [0.315, 6.448, 13.797], [-1.962, 7.911, 13.996], [-0.317, 0.133, 14.029], [-7.473, 4.069, 14.096], [-3.094, 3.609, 15.319], [0.688, 4.44, 15.415], [-3.991, 6.956, 15.415], [-7.794, 6.234, 15.411], [-6.391, 8.427, 15.396], [-0.764, 2.214, 15.382], [-5.526, 4.788, 15.538], [-1.548, 5.847, 15.547], [0.453, 6.687, 16.876], [-4.354, 9.152, 16.832], [2.813, 5.326, 16.8], [-1.93, 7.922, 16.938], [-0.621, 2.378, 18.272], [-5.404, 4.981, 18.323], [-1.678, 5.679, 18.356], [-6.429, 8.27, 18.254], [-3.132, 3.467, 18.39], [-7.926, 6.05, 18.189], [0.833, 4.588, 18.248], [-3.928, 7.197, 18.389], [-1.937, 7.935, 19.802], [2.827, 5.328, 19.64], [0.431, 6.573, 19.754], [-4.31, 9.299, 19.741]]}}], "run_times": ["structure search with the learned potential PET-MAD (183 atoms): 723 s on 16 vCPUs (Intel Xeon).", "r²SCAN relaxation in our DFT code (183 atoms): 668 s on 16 vCPUs (Intel Xeon).", "r²SCAN single point in our DFT code (183 atoms): 1,973 s on 16 vCPUs (Intel Xeon)."]}